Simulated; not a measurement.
{"formula": "MnAl", "space_group": "P4/mmm", "property": "core-level shift in X-ray photoemission", "of": {"line": "Al 2p", "reference": "aluminium, in space group 225"}, "method": {"name": "r²SCAN without spin–orbit coupling, with a core electron lifted to the Fermi level on one atom in a supercell of 32 atoms, and the valence electrons relaxed (ΔSCF). Our own script subtracts the reference crystal's result", "program": "VASP 6.6.1", "known_error": "Our only tests on magnets were ten lines of Fe, Co, Ni, NiO, Co₃Sn₂S₂, CuBi₂O₄ and VN (to which r²SCAN gives moments), of which divalent Cu's lay 1.5 eV below the measured one, and the others from 0.7 below to 0.4 above, while in ionic oxides without moments most lines were about 1 eV too high."}, "notes": ["The spins were started in the crystal's antiferromagnetic order. The reference, aluminium, is calculated with no moments allowed, so any shift includes what the moments themselves do.", "A positive shift is a higher binding energy than the reference's. The initial-state part is from the level's depth in the ground state, and the screening part is positive where the hole is screened less well than in the reference. Satellites, vibrations and surfaces are left out.", "The level's depth is from the crystal's own cell, and the screening part from two runs of the supercell with the same settings, with the hole and without. There the hole's atom is a species of its own, and the others may have softer PAW files.", "The reference was calculated at its measured structure.", "The remaining notes are on the crystal's structure and ground state.", "r²SCAN can give a metal moments that are too large, or that the real one lacks, and can choose the wrong order.", "r²SCAN's large moments on Mn made several metals' volumes over 5% too large in our tests."], "structure": {"cell": {"a": 2.786, "c": 3.578}, "sites": [["Mn", "1a", 0, 0, 0], ["Al", "1d", 0.5, 0.5, 0.5]], "relaxed_in": "r²SCAN", "starting_structure": "a calculated one from the Materials Project"}, "values": {"binding_energy_from_the_fermi_level_eV": 72.02, "binding_energy_shift_eV": -0.68, "initial_state_part_eV": -0.98, "screening_part_eV": 0.3, "counted_from": "the Fermi level", "reference_counted_from": "the Fermi level"}, "ground_state": {"method": "r²SCAN", "program": "our DFT code", "energy_above_hull_meV_per_atom": 0, "magnetic_order": "antiferromagnetic"}, "run_times": {"this_property": ["VASP, r²SCAN ground state with its core levels, 2 runs: 12 s (1 atom, 23×23×23 k-mesh) and 1.9 min (4 atoms, 3,888 k-points, spin-polarised) on 16 vCPUs (AMD EPYC).", "VASP, r²SCAN ΔSCF core-level binding energy from a ground state and a core-hole run, 2 runs: 77 s (27 atoms, 4×4×4 k-mesh) and 4.9 min (32 atoms, 75 k-points, spin-polarised) on 16 vCPUs (AMD EPYC).", "Together these used 2.2 vCPU-hours.", "Its runs, timed or not, include those on its reference."]}}